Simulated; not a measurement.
{"formula": "Sr2CuO2Br", "space_group": "R-3m", "property": "point defect", "of": {"defect": "F on O's site"}, "method": {"name": "HSE06 supercell at one k-point, with the atoms held where r²SCAN left them after a search in PBEsol, and corrected for its size", "program": "VASP 6.6.1, with our DFT code for the band gap and the permittivities, and pydefect 0.10.1 for the correction"}, "notes": ["Only the nearest neighbours are listed, so longer bonds may be left out.", "The remaining notes are on the crystal's structure and ground state.", "r²SCAN puts Cu's and Ag's filled d levels too high, so such a compound's gap is typically 0.8 to 1.5 eV too narrow, and can close."], "caution": "Some of these results are doubtful; see the notes after them.", "structure": {"cell": {"a": 4.043, "c": 28.322}, "sites": [["Sr", "6c", 0, 0, 0.2475], ["Cu", "3a", 0, 0, 0], ["O", "6c", 0, 0, 0.0633], ["Br", "3b", 0, 0, 0.5]], "relaxed_in": "r²SCAN", "starting_structure": "a measured one from the Crystallography Open Database"}, "values": {"host_band_gap_eV": 4.18, "stable_charges": [1, 0, -1], "transition_levels": [{"charges": "+1/0", "above_valence_band_eV": 3.15, "below_conduction_band_eV": 1.04}, {"charges": "0/-1", "above_valence_band_eV": 3.16, "below_conduction_band_eV": 1.03}]}, "ground_state": {"method": "r²SCAN", "program": "our DFT code", "energy_above_hull_meV_per_atom": 0, "magnetic_order": "none"}, "notes_on_the_results": {"notes": ["Charges from +1 to −3 were calculated, in a supercell of 48 atoms whose images lie 10.7 Å apart. There, at one mean-value k-point, away from Γ, VASP relaxed 19 defect structures with PBEsol, and then, with r²SCAN, the best at each charge that the defect held. A relaxation stops, often at its first step in the second functional, once it is predicted to gain under 4 meV more in the first or 8 meV in the second, and that gain is counted. One that runs out of steps may have up to 50 meV left. The size correction (after Kumagai and Oba) uses a static permittivity of 7.4.", "VASP then ran HSE06 on four of the defect's structures and on the perfect cell, with the atoms held. Those are the states that were stable in r²SCAN or might become so, and the hybrid hasn't tested any other charge. The valence-band top is the perfect cell's highest level, moved by r²SCAN's step from its k-point to the true top, and the gap of 4.2 eV is HSE06's by our DFT code.", "As the Fermi level rises through the gap, the defect's charge goes from +1 to 0, then −1. (+1/0) lies 3.15 eV above the valence-band top and 1.04 eV below the conduction-band bottom. (0/−1) lies 3.16 eV above the valence-band top and 1.03 eV below the conduction-band bottom.", "Counting from the valence-band top, the study from r²SCAN's energies, in the same gap, has (+1/0) at 2.95 eV; (0/−1) at 3.26 eV.", "At a charge of +1, it has 1 Cu at 1.88 Å and 3 Sr at 2.54 Å, where O had 1 Cu at 1.79 Å and 3 Sr at 2.42 Å. At a charge of 0, with one unpaired electron and 64% of the atoms' spin on three Cu, it has 3 Sr at 2.38 to 2.47 Å, where O had 1 Cu at 1.79 Å and 3 Sr at 2.42 Å (of which 1 Cu is now 3.08 Å away), and lies 0.4 Å off the site, and one Cu atom has moved 1.6 Å off its site. At a charge of −1, it has 3 Sr at 2.40 Å, where O had 1 Cu at 1.79 Å and 3 Sr at 2.42 Å (of which 1 Cu is now 3.27 Å away), and lies 1.4 Å off the site.", "The charge 0 is stable by only 0.01 eV, which is within this method's error, so it may not be stable at all. HSE06 often makes so wide a gap too narrow, by a few tenths of an eV or, in the widest, by over 2 eV, so levels may lie further from one edge or both than is given, and one just inside the true gap may be missed."], "on_the_method": {"known_error": "Twenty donors' levels were 0.13 eV from measured ones on average, but the eight deeper than 0.1 eV were 0.3 off and the worst 1.2."}}, "run_times": {"this_property": ["Our DFT code, r²SCAN single point (6 atoms, 100 k-points): 4 s on 4 vCPUs (AMD EPYC).", "Our DFT code, HSE06 single point with band energies (6 atoms, 100 k-points, bands at 1 k-point): 21 s on 16 vCPUs (AMD EPYC).", "Our DFT code, r²SCAN single point with band energies (6 atoms, 144 k-points, bands at 4 k-points): 4 s on 4 vCPUs (AMD EPYC).", "Our DFT code, r²SCAN DFPT Γ-point phonons, permittivity and Born charges with their ground state (6 atoms, 121 k-points, further k-points of its own for the field's response): 15 s on 16 vCPUs (AMD EPYC).", "pydefect, finite-size charge corrections, 23 runs: 1 to 3 s each on 4 vCPUs (AMD EPYC), summing to 58 s.", "Its runs, timed or not, include those on the perfect crystal, and the semilocal search for the defect's structures."]}}